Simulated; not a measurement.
{"formula": "Mg6CoMnO8", "space_group": "P4/mmm", "property": "effective masses", "method": {"name": "r²SCAN+U without spin–orbit coupling or phonons, as the bare bands' conductivity masses, averaged over each edge's carriers at 300 K", "program": "The DFT code and BoltzTraP2 26.3.1"}, "notes": ["A carrier's mass is the harmonic mean over directions.", "The distance to the next band is the least at one k-point, among the states within 0.1 eV of the edge.", "The masses are averaged over magnetic domains.", "The moments are held in their order, which a real crystal may have lost at 300 K. Another order, even of nearly the same energy, can halve or double a heavy mass.", "Values are capped at 50 mₑ. A heavier mass is only rough, and the interpolation's noise can make it far too light.", "The calculated cell is nearly 16 copies of a smaller one. That folds the bands, so the next band can be the same one, brought from another wavevector.", "These masses can depend strongly on the U, and with the same U two codes differed by a quarter in one of our tests. Real carriers in such a crystal may hop as small polarons, which are left out.", "The remaining notes are on the crystal's structure and ground state.", "In our tests on oxides, the gap in r²SCAN with a U missed measured ones by 0.5 eV on average, and was about as often too wide as too narrow.", "r²SCAN+U can choose the wrong magnetic order, or give one to a crystal that really has none."], "caution": "Some of these results are doubtful; see the notes after them.", "values": {"electron_mass_mₑ": 47, "electron_masses_by_direction_mₑ": {"in the ab plane": 46, "along c": 49}, "electron_density_of_states_mass_mₑ": 17, "effective_density_of_conduction_states_at_300_K_per_cm3": 1.7e+21, "distance_to_the_next_conduction_band_of_its_spin_eV": 0.49, "hole_mass_mₑ": 2.3, "hole_masses_by_direction_mₑ": {"in the ab plane": 1.5, "along c": "over 50"}, "hole_density_of_states_mass_mₑ": 5.9, "effective_density_of_valence_states_at_300_K_per_cm3": 3.6e+20, "distance_to_the_next_valence_band_of_its_spin_eV": 0.14}, "structure": {"cell": {"a": 4.25, "c": 8.493}, "sites": [["Mg", "1a", 0, 0, 0], ["Mg", "1b", 0, 0, 0.5], ["Mg", "4i", 0, 0.5, 0.2472], ["Co", "1c", 0.5, 0.5, 0], ["Mn", "1d", 0.5, 0.5, 0.5], ["O", "2e", 0, 0.5, 0.5], ["O", "2f", 0, 0.5, 0], ["O", "2g", 0, 0, 0.2499], ["O", "2h", 0.5, 0.5, 0.2449]], "relaxed_in": "r²SCAN+U (U = 2.3 eV on Co and 1.7 eV on Mn)", "starting_structure": "a calculated one from the Materials Project"}, "ground_state": {"method": "r²SCAN+U", "program": "dft", "energy_above_hull_meV_per_atom": 16, "magnetic_order": "antiferromagnetic"}, "notes_on_the_results": {"notes": ["Holes: 1.53 mₑ in the ab plane and 230 along c, with a harmonic mean of 2.29. Their density-of-states mass, with all bands and valleys, is 5.87 mₑ. At the edge's own wavevector, the next band of its spin lies 0.20 eV lower. Among the states within 0.1 eV of the edge, that vertical distance falls to about 0.14 eV.", "The remaining notes are on the crystal's structure and ground state.", "The lowest calculated mixture of competing phases rests on the fitted energy of Co, with which that metal's compounds are usually off by 0.1 eV for each of its atoms, and seldom by over 0.3. Alloys and other metal-rich compounds of Co are left out in r²SCAN+U, and one of them might lower the mixture."], "on_the_method": {"known_error": "We have no test on magnets or on bands as narrow as its electrons', whose masses depend strongly on the functional and the U, and whose real carriers often hop as small polarons."}}, "run_times": {"this_property": ["r²SCAN+U single point with band energies, 5 runs (32 atoms, 108 k-points, spin-polarised): from 31 s (bands at 63 k-points) to 1.7 min (bands at 320 k-points) on 16 vCPUs (AMD EPYC), summing to 6.6 min.", "BoltzTraP2, band interpolation and Boltzmann transport (32 atoms, 6 bands, 577 irreducible k-points): 6 s on 4 vCPUs (AMD EPYC).", "Together these used 1.8 vCPU-hours."]}}